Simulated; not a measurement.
{"formula": "CaTi2O5", "space_group": "Pmmn", "property": "infrared spectrum", "method": {"name": "r²SCAN, from the harmonic vibrations at Γ and the Born charges", "program": "dft", "known_error": "In our tests of r²SCAN on 200 measured infrared and Raman lines of 41 crystals, half of the frequencies were within 1.6% and nine in ten within 7%, soft ones worst, but no intensity was compared with a measurement."}, "notes": ["By symmetry, the optical modes are 8Ag + 3B1g + 5B2g + 8B3g, seen in Raman spectra alone; 7B1u + 7B2u + 4B3u, seen in infrared spectra alone; and 3Au, seen in neither.", "Only a few kinds of bond are examined in naming a mode's motion, so it may also stretch others.", "The lines are at their harmonic, transverse frequencies. Stability away from Γ wasn't calculated. Intensities are areas, averaged over directions and for a mole of the formula as it's written. A relative one has the largest as 100, and is null where symmetry forbids the line. Brackets give the direction of the field that is absorbed. Only the main shares of the kinetic energy are given.", "The remaining notes are on the crystal's structure and ground state.", "In a wide-gap oxide of Ti, V, Nb, Ta, Mo or W, the gap in r²SCAN is typically 0 to 15% below the measured edge of absorption, by our tests."], "caution": "Some of these results are doubtful; see the notes after them.", "values": {"infrared_active_lines": 18, "strongest_line_cm-1": 555, "its_intensity_km_per_mol": 2141, "total_intensity_km_per_mol": 8262, "highest_polar_longitudinal_frequency_cm-1": 969, "lines": [{"frequency_cm-1": 82, "symmetry": "Ag", "relative_intensity": null, "raman_active": true, "kinetic_energy": "Ti 38%, O 34%, Ca 28%"}, {"frequency_cm-1": 116, "symmetry": "Au", "relative_intensity": null, "raman_active": false, "kinetic_energy": "Ti 57%, O 43%"}, {"frequency_cm-1": 126, "symmetry": "B2u (∥ b)", "relative_intensity": 0, "raman_active": false, "kinetic_energy": "Ti 50%, O 49%"}, {"frequency_cm-1": 135, "symmetry": "B2g", "relative_intensity": null, "raman_active": true, "kinetic_energy": "Ca 47%, O 32%, Ti 21%"}, {"frequency_cm-1": 140, "symmetry": "B3g", "relative_intensity": null, "raman_active": true, "kinetic_energy": "Ca 42%, O 39%, Ti 20%"}, {"frequency_cm-1": 174, "symmetry": "B1g", "relative_intensity": null, "raman_active": true, "kinetic_energy": "O 62%, Ti 38%"}, {"frequency_cm-1": 183, "symmetry": "B3g", "relative_intensity": null, "raman_active": true, "kinetic_energy": "Ti 38%, Ca 35%, O 26%"}, {"frequency_cm-1": 183, "symmetry": "B2u (∥ b)", "relative_intensity": 7, "raman_active": false, "kinetic_energy": "Ca 68%, O 19%"}, {"frequency_cm-1": 200, "symmetry": "B3u (∥ a)", "relative_intensity": 3, "raman_active": false, "kinetic_energy": "Ca 78%, Ti 18%"}, {"frequency_cm-1": 213, "symmetry": "B2g", "relative_intensity": null, "raman_active": true, "kinetic_energy": "Ca 48%, O 32%, Ti 20%"}, {"frequency_cm-1": 216, "symmetry": "B1u (∥ c)", "relative_intensity": 9, "raman_active": false, "kinetic_energy": "Ca 58%, O 22%, Ti 20%"}, {"frequency_cm-1": 227, "symmetry": "Ag", "relative_intensity": null, "raman_active": true, "kinetic_energy": "Ca 66%, O 27%"}, {"frequency_cm-1": 233, "symmetry": "B3u (∥ a)", "relative_intensity": 0, "raman_active": false, "kinetic_energy": "O 97%"}, {"frequency_cm-1": 238, "symmetry": "B1u (∥ c)", "relative_intensity": 5, "raman_active": false, "kinetic_energy": "O 42%, Ti 37%, Ca 21%"}, {"frequency_cm-1": 240, "symmetry": "B3g", "relative_intensity": null, "raman_active": true, "kinetic_energy": "O 46%, Ti 39%"}, {"frequency_cm-1": 251, "symmetry": "Au", "relative_intensity": null, "raman_active": false, "kinetic_energy": "O 79%, Ti 21%"}, {"frequency_cm-1": 253, "symmetry": "B2u (∥ b)", "relative_intensity": 6, "raman_active": false, "kinetic_energy": "O 86%"}, {"frequency_cm-1": 282, "symmetry": "B2g", "relative_intensity": null, "raman_active": true, "kinetic_energy": "O 63%, Ti 36%"}, {"frequency_cm-1": 289, "symmetry": "Ag", "relative_intensity": null, "raman_active": true, "kinetic_energy": "O 76%, Ti 22%"}, {"frequency_cm-1": 297, "symmetry": "B1g", "relative_intensity": null, "raman_active": true, "kinetic_energy": "Ti 54%, O 46%"}, {"frequency_cm-1": 309, "symmetry": "B1u (∥ c)", "relative_intensity": 0, "raman_active": false, "kinetic_energy": "O 91%"}, {"frequency_cm-1": 324, "symmetry": "B3g", "relative_intensity": null, "raman_active": true, "kinetic_energy": "O 73%, Ti 22%"}, {"frequency_cm-1": 336, "symmetry": "Ag", "relative_intensity": null, "raman_active": true, "kinetic_energy": "O 87%"}, {"frequency_cm-1": 342, "symmetry": "B3u (∥ a)", "relative_intensity": 38, "raman_active": false, "kinetic_energy": "O 80%, Ti 17%"}, {"frequency_cm-1": 346, "symmetry": "B2g", "relative_intensity": null, "raman_active": true, "kinetic_energy": "O 81%, Ti 16%"}, {"frequency_cm-1": 370, "symmetry": "B1u (∥ c)", "relative_intensity": 0, "raman_active": false, "kinetic_energy": "O 96%"}, {"frequency_cm-1": 386, "symmetry": "B2u (∥ b)", "relative_intensity": 84, "raman_active": false, "kinetic_energy": "O 60%, Ti 39%", "motion": "stretches Ti–O"}, {"frequency_cm-1": 386, "symmetry": "B3g", "relative_intensity": null, "raman_active": true, "kinetic_energy": "O 60%, Ti 39%"}, {"frequency_cm-1": 435, "symmetry": "Ag", "relative_intensity": null, "raman_active": true, "kinetic_energy": "Ti 60%, O 40%"}, {"frequency_cm-1": 447, "symmetry": "B2u (∥ b)", "relative_intensity": 27, "raman_active": false, "kinetic_energy": "O 80%, Ti 20%", "motion": "stretches Ti–O"}, {"frequency_cm-1": 471, "symmetry": "Ag", "relative_intensity": null, "raman_active": true, "kinetic_energy": "O 74%, Ti 26%", "motion": "stretches Ti–O"}, {"frequency_cm-1": 516, "symmetry": "B3g", "relative_intensity": null, "raman_active": true, "kinetic_energy": "O 99%", "motion": "stretches Ti–O"}, {"frequency_cm-1": 518, "symmetry": "B1u (∥ c)", "relative_intensity": 19, "raman_active": false, "kinetic_energy": "O 70%, Ti 30%"}, {"frequency_cm-1": 532, "symmetry": "Ag", "relative_intensity": null, "raman_active": true, "kinetic_energy": "O 89%"}, {"frequency_cm-1": 547, "symmetry": "Au", "relative_intensity": null, "raman_active": false, "kinetic_energy": "O 78%, Ti 22%", "motion": "stretches Ti–O"}, {"frequency_cm-1": 555, "symmetry": "B3u (∥ a)", "relative_intensity": 100, "raman_active": false, "kinetic_energy": "O 81%, Ti 19%", "motion": "stretches Ti–O"}, {"frequency_cm-1": 640, "symmetry": "B1u (∥ c)", "relative_intensity": 0, "raman_active": false, "kinetic_energy": "O 65%, Ti 34%", "motion": "stretches Ti–O"}, {"frequency_cm-1": 657, "symmetry": "B1g", "relative_intensity": null, "raman_active": true, "kinetic_energy": "O 93%", "motion": "stretches Ti–O"}, {"frequency_cm-1": 661, "symmetry": "B2g", "relative_intensity": null, "raman_active": true, "kinetic_energy": "O 93%", "motion": "stretches Ti–O"}, {"frequency_cm-1": 703, "symmetry": "B2u (∥ b)", "relative_intensity": 15, "raman_active": false, "kinetic_energy": "O 92%", "motion": "stretches Ti–O"}, {"frequency_cm-1": 760, "symmetry": "B3g", "relative_intensity": null, "raman_active": true, "kinetic_energy": "O 79%, Ti 19%", "motion": "stretches Ti–O"}, {"frequency_cm-1": 829, "symmetry": "B2u (∥ b)", "relative_intensity": 9, "raman_active": false, "kinetic_energy": "O 78%, Ti 22%", "motion": "stretches Ti–O"}, {"frequency_cm-1": 863, "symmetry": "B1u (∥ c)", "relative_intensity": 61, "raman_active": false, "kinetic_energy": "O 75%, Ti 25%", "motion": "stretches Ti–O"}, {"frequency_cm-1": 882, "symmetry": "Ag", "relative_intensity": null, "raman_active": true, "kinetic_energy": "O 74%, Ti 26%", "motion": "stretches Ti–O"}, {"frequency_cm-1": 883, "symmetry": "B3g", "relative_intensity": null, "raman_active": true, "kinetic_energy": "O 77%, Ti 23%", "motion": "stretches Ti–O"}]}, "structure": {"origin_choice": 2, "cell": {"a": 3.607, "b": 11.599, "c": 4.902}, "sites": [["Ca", "2a", 0.25, 0.25, 0.1376], ["Ti", "4e", 0.25, 0.5982, 0.394], ["O", "2b", 0.25, 0.75, 0.54], ["O", "4e", 0.25, 0.0757, 0.4676], ["O", "4e", 0.25, 0.6271, 0.0525]], "relaxed_in": "r²SCAN", "starting_structure": "a calculated one from the Materials Project"}, "ground_state": {"method": "r²SCAN", "program": "dft", "energy_above_hull_meV_per_atom": 24, "magnetic_order": "none"}, "notes_on_the_results": {"notes": ["The second strongest line, at 386 cm⁻¹, is 84% as strong as the strongest, so a small error could make them change places.", "The Born charges, as means over directions and each element's atoms, are 2.56 for Ca, 4.24 for Ti and −2.21 for O. A line's dipole needn't follow from the mean Born charges, since their principal values run from −4.24 to −1.10 for O.", "The remaining notes are on the crystal's structure and ground state.", "The crystal lies 24 meV per atom above another structure of this formula, one built by analogy with a form of CaGe₂O₅, in space group Pbam."]}, "run_times": {"this_property": ["r²SCAN DFPT Γ-point phonons, permittivity and Born charges with their ground state (16 atoms, 48 k-points, further k-points of its own for the field's response): 61 s on 4 vCPUs (Intel Xeon 6975P-C)."]}}